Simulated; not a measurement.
{"material": "amorphous Ga₀.₆Ba₀.₄O₁.₃ on 4H-SiC", "family": "amorphous insulators on GaN and silicon carbide", "design": {"channel": "4H-SiC", "host": "Ga", "guest": "Ba", "share": 0.4, "nitrogen": 0}, "what": "one cell of amorphous Ga₀.₆Ba₀.₄O₁.₃", "formula": "Ba19Ga28O61", "method": "Quenched from the melt with the learned potential PET-MAD, which also gave the vibrations, and relaxed with its cell in r²SCAN (our DFT code). The gap with vibrations is from one snapshot, so its difference from the gap at rest is noisy. A gap is at Γ. It passes over one filled level for every 20 anions, and up to as many empty ones that are spread over fewer than ten atoms. The optical permittivity is from r²SCAN in VASP.", "check_against_measurements": {"summary": "Barriers for holes were compared with 18 photoemission values from three groups, mostly of simple oxides on GaN. A change of insulator within one group's values was 0.63 eV off, against 1.03 eV for predicting no change, but among the metal oxides alone it was hardly better than predicting no change. Barriers for electrons failed the same check (1.6 eV off, no better than no change), and oxynitrides, the interface's own dipole and the other properties are unchecked.", "properties": {"barrier for holes": {"bar": "missed, with an error in a change of 0.63 eV, where 0.5 was allowed and predicting no change gives 1.03", "least_change_taken_as_resolved": "0.65 eV"}}, "failed": {"barrier for electrons": "an error in a change of 1.63 eV, against a bar of 0.50 and 1.60 for predicting no change"}}, "known_limit": "Against 12 measured cases on GaN and SiC, ten of this method's conduction edges were within about 0.8 eV, as often high as low. MgO's was about 3 eV too low, and that of an oxide of Al and Ti 1.5 eV too high. So a change in the barrier for electrons between insulators was no better than predicting none.", "caveats": ["By our own rule, a cell is partly crystallised if its cations' strongest Bragg peak is over half a perfect crystal's. Glassy ones have 0.15 to 0.4 of it, and some lie between.", "The hybrid's gaps of these glasses can miss those of real films by about 2 eV either way. Silica's is 9.9 eV against a measured 8.9 (Afanas'ev and Stesmans, 2000), and MgO's barriers on GaN are 2.3 eV for holes and 0.1 for electrons, against a measured 1.2 and 2.8 (Supardan and colleagues, 2019)."], "quench_ps": 13.8, "partly_crystallised": false, "density_g_cm3": 4.856, "optical_permittivity_zz": 3.142, "gap_ev": {"r2scan": 3.072, "hse06": 4.098, "dielectric_dependent_pbe0": 5.468, "dielectric_dependent_pbe0_with_vibrations": 5.205}, "cations": {"Ba": {"anions_around": 6.053, "median_bond_angstrom": 2.75}, "Ga": {"anions_around": 4.0, "median_bond_angstrom": 1.851}}, "largest_force_left_ev_angstrom": 0.023, "structure_from_learned_potential": {"lattice_angstrom": [[12.353, 0.0, 0.0], [0.0, 12.353, 0.0], [0.0, 0.0, 12.353]], "sites_fractional": [["Ba", 0.1017, 0.3263, 0.4589], ["O", 0.572, 0.7582, 0.4105], ["O", 0.2609, 0.0198, 0.0753], ["Ba", 0.1977, 0.0056, 0.866], ["Ga", 0.6997, 0.6935, 0.7128], ["O", 0.3393, 0.8467, 0.82], ["O", 0.4861, 0.9571, 0.5004], ["Ga", 0.3176, 0.8971, 0.1342], ["O", 0.8636, 0.0723, 0.6138], ["O", 0.0644, 0.7816, 0.2347], ["O", 0.6622, 0.9984, 0.1008], ["O", 0.4831, 0.4221, 0.8758], ["O", 0.081, 0.5023, 0.2968], ["O", 0.2169, 0.3055, 0.6512], ["Ga", 0.1927, 0.758, 0.3017], ["Ba", 0.1729, 0.0923, 0.2685], ["Ga", 0.4676, 0.9178, 0.8316], ["O", 0.2483, 0.506, 0.4716], ["Ba", 0.4408, 0.6506, 0.1466], ["Ga", 0.2237, 0.6272, 0.5512], ["O", 0.2659, 0.7818, 0.0517], ["Ba", 0.4808, 0.1939, 0.819], ["Ga", 0.8395, 0.9909, 0.4919], ["Ga", 0.5475, 0.9427, 0.0292], ["Ga", 0.5866, 0.848, 0.5301], ["Ga", 0.3752, 0.3268, 0.2099], ["O", 0.5559, 0.5516, 0.2795], ["Ga", 0.5983, 0.6128, 0.4051], ["O", 0.0592, 0.79, 0.7657], ["O", 0.8636, 0.5805, 0.1584], ["O", 0.7991, 0.3985, 0.8343], ["O", 0.2741, 0.8812, 0.2847], ["Ba", 0.9168, 0.3721, 0.2029], ["Ba", 0.7255, 0.982, 0.7611], ["O", 0.7232, 0.9049, 0.5397], ["Ga", 0.0306, 0.6017, 0.3929], ["O", 0.779, 0.6025, 0.6244], ["O", 0.1111, 0.0716, 0.681], ["O", 0.7463, 0.5872, 0.384], ["Ga", 0.9696, 0.0845, 0.7183], ["Ba", 0.641, 0.4235, 0.6937], ["O", 0.5874, 0.8678, 0.905], ["Ba", 0.2616, 0.4069, 0.8305], ["Ba", 0.9657, 0.4293, 0.7046], ["Ga", 0.1012, 0.6491, 0.7945], ["Ga", 0.462, 0.6444, 0.6074], ["O", 0.2154, 0.6299, 0.8868], ["Ba", 0.3975, 0.3544, 0.4871], ["O", 0.9391, 0.9815, 0.8316], ["O", 0.5282, 0.9997, 0.7232], ["Ga", 0.9055, 0.114, 0.275], ["Ga", 0.8125, 0.52, 0.501], ["Ba", 0.8659, 0.9587, 0.0641], ["O", 0.978, 0.9876, 0.239], ["Ga", 0.4955, 0.571, 0.843], ["O", 0.4232, 0.5509, 0.7149], ["O", 0.5722, 0.7497, 0.6464], ["O", 0.4674, 0.8775, 0.1395], ["O", 0.4461, 0.0266, 0.9476], ["O", 0.2222, 0.1447, 0.4706], ["O", 0.6182, 0.4297, 0.0833], ["O", 0.4402, 0.6581, 0.9434], ["O", 0.811, 0.8144, 0.244], ["O", 0.3412, 0.7172, 0.5624], ["O", 0.5286, 0.2046, 0.5836], ["O", 0.2736, 0.3693, 0.3121], ["O", 0.1307, 0.5907, 0.6597], ["O", 0.3344, 0.0731, 0.6622], ["O", 0.3794, 0.4366, 0.1065], ["O", 0.6403, 0.6007, 0.814], ["Ga", 0.6098, 0.4207, 0.2353], ["O", 0.5053, 0.3208, 0.288], ["Ga", 0.3477, 0.1471, 0.033], ["Ga", 0.951, 0.8534, 0.3087], ["Ga", 0.2183, 0.16, 0.6197], ["O", 0.7328, 0.3502, 0.2748], ["O", 0.3188, 0.1986, 0.1706], ["Ga", 0.4901, 0.3865, 0.0207], ["Ga", 0.4731, 0.0685, 0.601], ["O", 0.8663, 0.1671, 0.1419], ["O", 0.8089, 0.7834, 0.7621], ["O", 0.7823, 0.3853, 0.5506], ["O", 0.2643, 0.6358, 0.254], ["O", 0.9544, 0.9068, 0.4518], ["O", 0.4802, 0.2366, 0.0226], ["O", 0.9936, 0.2191, 0.3308], ["Ba", 0.6317, 0.9212, 0.29], ["Ba", 0.9426, 0.749, 0.5859], ["O", 0.9259, 0.7014, 0.3753], ["O", 0.7924, 0.0677, 0.3697], ["Ga", 0.2313, 0.5094, 0.3208], ["O", 0.997, 0.5625, 0.8562], ["Ba", 0.803, 0.5854, 0.9548], ["O", 0.7051, 0.1712, 0.8728], ["Ba", 0.673, 0.2062, 0.0942], ["Ba", 0.6957, 0.2385, 0.4417], ["Ga", 0.8236, 0.6648, 0.2699], ["Ba", 0.0762, 0.6628, 0.0677], ["O", 0.9639, 0.5191, 0.499], ["O", 0.1401, 0.7052, 0.443], ["O", 0.9258, 0.778, 0.9754], ["O", 0.2836, 0.1991, 0.9073], ["Ba", 0.2698, 0.9178, 0.5207], ["Ga", 0.9364, 0.8289, 0.8398], ["O", 0.9445, 0.2195, 0.7808], ["Ga", 0.8156, 0.2548, 0.8393], ["Ga", 0.3158, 0.7351, 0.9168], ["O", 0.5361, 0.544, 0.5217]]}, "structure_after_r2scan": {"lattice_angstrom": [[12.486, -0.364, 0.17], [-0.364, 12.146, 0.206], [0.17, 0.206, 12.503]], "sites_fractional": [["Ba", 0.098, 0.3054, 0.4685], ["O", 0.5794, 0.7626, 0.4149], ["O", 0.2673, 0.0199, 0.078], ["Ba", 0.2181, 0.989, 0.8587], ["Ga", 0.7005, 0.6946, 0.7132], ["O", 0.3506, 0.8275, 0.8116], ["O", 0.5165, 0.9694, 0.4978], ["Ga", 0.328, 0.8971, 0.1287], ["O", 0.8855, 0.0752, 0.6078], ["O", 0.0748, 0.8037, 0.2331], ["O", 0.6647, 0.0016, 0.0901], ["O", 0.4797, 0.4129, 0.88], ["O", 0.0711, 0.5021, 0.3107], ["O", 0.253, 0.2959, 0.637], ["Ga", 0.1936, 0.7621, 0.3002], ["Ba", 0.1619, 0.0746, 0.2726], ["Ga", 0.4798, 0.901, 0.8269], ["O", 0.2362, 0.5044, 0.4787], ["Ba", 0.4373, 0.6468, 0.1489], ["Ga", 0.2214, 0.6278, 0.5535], ["O", 0.2702, 0.7829, 0.0476], ["Ba", 0.4883, 0.1837, 0.8303], ["Ga", 0.8512, 0.9966, 0.4887], ["Ga", 0.5538, 0.9375, 0.02], ["Ga", 0.6032, 0.852, 0.531], ["Ga", 0.3531, 0.3313, 0.2149], ["O", 0.5512, 0.5507, 0.2856], ["Ga", 0.5981, 0.6146, 0.4062], ["O", 0.0627, 0.7966, 0.7675], ["O", 0.8661, 0.5834, 0.1596], ["O", 0.7868, 0.3936, 0.8344], ["O", 0.2882, 0.883, 0.2811], ["Ba", 0.9108, 0.3801, 0.2142], ["Ba", 0.7346, 0.9782, 0.7578], ["O", 0.743, 0.8977, 0.5495], ["Ga", 0.0285, 0.6065, 0.4004], ["O", 0.7748, 0.6062, 0.6242], ["O", 0.1212, 0.0828, 0.6967], ["O", 0.7434, 0.5867, 0.3853], ["Ga", 0.979, 0.0907, 0.7203], ["Ba", 0.6317, 0.4187, 0.6932], ["O", 0.5974, 0.8573, 0.9023], ["Ba", 0.2653, 0.3963, 0.8147], ["Ba", 0.9524, 0.4451, 0.7063], ["Ga", 0.0987, 0.653, 0.7988], ["Ga", 0.4631, 0.6443, 0.6114], ["O", 0.2031, 0.6261, 0.8942], ["Ba", 0.3983, 0.3627, 0.4867], ["O", 0.9384, 0.9848, 0.8304], ["O", 0.5403, 0.996, 0.7207], ["Ga", 0.9001, 0.1178, 0.2692], ["Ga", 0.8063, 0.5254, 0.5042], ["Ba", 0.864, 0.974, 0.0492], ["O", 0.9677, 0.9957, 0.2233], ["Ga", 0.494, 0.5656, 0.8467], ["O", 0.4214, 0.5476, 0.7212], ["O", 0.5762, 0.7513, 0.6487], ["O", 0.473, 0.8731, 0.1364], ["O", 0.4508, 0.0043, 0.9354], ["O", 0.2201, 0.1274, 0.4689], ["O", 0.6066, 0.4339, 0.0855], ["O", 0.4337, 0.6446, 0.9471], ["O", 0.8117, 0.814, 0.2414], ["O", 0.3473, 0.7128, 0.5603], ["O", 0.5357, 0.2149, 0.5946], ["O", 0.2629, 0.3721, 0.3235], ["O", 0.1305, 0.5934, 0.6674], ["O", 0.3438, 0.0566, 0.6526], ["O", 0.3729, 0.4395, 0.1072], ["O", 0.6377, 0.5974, 0.815], ["Ga", 0.5954, 0.4181, 0.2362], ["O", 0.4825, 0.3161, 0.2838], ["Ga", 0.3255, 0.1623, 0.0399], ["Ga", 0.951, 0.8586, 0.3006], ["Ga", 0.2347, 0.1477, 0.6137], ["O", 0.7143, 0.3469, 0.2719], ["O", 0.2706, 0.2202, 0.1615], ["Ga", 0.4797, 0.3837, 0.0259], ["Ga", 0.487, 0.0699, 0.6053], ["O", 0.8563, 0.1796, 0.1436], ["O", 0.8145, 0.7801, 0.7641], ["O", 0.771, 0.385, 0.5497], ["O", 0.2584, 0.6383, 0.2569], ["O", 0.9609, 0.9169, 0.4384], ["O", 0.4677, 0.2289, 0.0369], ["O", 0.9908, 0.2182, 0.3312], ["Ba", 0.6385, 0.9228, 0.2808], ["Ba", 0.9459, 0.7619, 0.5844], ["O", 0.9297, 0.7044, 0.3692], ["O", 0.7912, 0.067, 0.3715], ["Ga", 0.2194, 0.5106, 0.3307], ["O", 0.9816, 0.5722, 0.858], ["Ba", 0.7954, 0.5873, 0.9567], ["O", 0.7075, 0.1566, 0.8768], ["Ba", 0.6705, 0.2142, 0.0883], ["Ba", 0.6906, 0.2335, 0.4431], ["Ga", 0.825, 0.6642, 0.2698], ["Ba", 0.0674, 0.674, 0.0709], ["O", 0.9555, 0.5324, 0.5115], ["O", 0.1426, 0.7103, 0.4454], ["O", 0.9243, 0.7851, 0.9782], ["O", 0.2866, 0.1962, 0.9025], ["Ba", 0.3046, 0.9133, 0.4968], ["Ga", 0.9391, 0.8297, 0.8402], ["O", 0.9417, 0.2265, 0.7741], ["Ga", 0.8133, 0.2513, 0.8352], ["Ga", 0.3161, 0.7234, 0.9191], ["O", 0.5338, 0.5452, 0.5266]]}, "run_times": ["r²SCAN and HSE06 on the channel's crystal in our DFT code (8 atoms): 8 s on 16 vCPUs (Intel Xeon).", "melt, quench and vibrations of the glass with PET-MAD, 6 runs (108 atoms): 1,372 to 1,955 s each on 4 vCPUs (AMD EPYC).", "r²SCAN relaxation of the glass in our DFT code, 6 runs (108 atoms): 368 to 705 s each on 16 vCPUs (Intel Xeon).", "levels of the glass in our DFT code, once with HSE06 and twice with dielectric-dependent PBE0, 6 runs (108 atoms): 578 to 1,204 s each on 16 vCPUs (Intel Xeon).", "melt and quench of the insulator on the channel with PET-MAD, 10 runs (279 atoms): 1,288 to 1,830 s each on 16 vCPUs (AMD EPYC).", "r²SCAN relaxation of the stack in our DFT code, 10 runs (375 atoms): 251 to 563 s each on 16 vCPUs (Intel Xeon)."]}